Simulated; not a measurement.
{"formula": "Zr5RuSb2", "space_group": "I4/mcm", "property": "electric field gradients and quadrupole couplings", "method": {"name": "r²SCAN", "program": "dft", "known_error": "In our tests on 74 crystals, 83 quadrupole couplings of various elements lay typically 10% from the measured ones, and within 25% four times in five, though small ones can be far off."}, "notes": ["The gradients are for atoms at rest. Vzz is the tensor's principal value of largest size. A coupling is the size of eQVzz/h, for the isotope's tabulated quadrupole moment Q (Stone, IAEA, INDC(NDS)-0833, 2021). A site's number counts its element's sites in the structure's order.", "Spin–orbit coupling is left out, which can move the gradients at and beside Sb. In our tests it moved some heavy elements' by next to nothing, and Bi's in Bi₂Se₃ by over half."], "caution": "Some of these results are doubtful; see the notes after them.", "structure": {"cell": {"a": 11.089, "c": 5.649}, "sites": [["Zr", "4b", 0, 0.5, 0.25], ["Zr", "16k", 0.0732, 0.2055, 0], ["Ru", "4a", 0, 0, 0.25], ["Sb", "8h", 0.1628, 0.6628, 0]], "relaxed_in": "r²SCAN", "starting_structure": "a calculated one, made by putting other elements into a structure from the Materials Project or the Crystallography Open Database and relaxing it with the learned potential PET-OMat"}, "values": {"sites": {"Zr1": {"Vzz_1e21_V_per_m2": 3.57, "asymmetry": 0.0, "isotope": "91Zr", "quadrupole_coupling_size_MHz": 15.2, "highest_NQR_line_MHz": 4.56}, "Zr2": {"Vzz_1e21_V_per_m2": 4.91, "asymmetry": 0.97, "isotope": "91Zr", "quadrupole_coupling_size_MHz": 20.9, "highest_NQR_line_MHz": 5.55}, "Ru": {"Vzz_1e21_V_per_m2": -6.28, "asymmetry": 0.0, "isotope": "101Ru", "quadrupole_coupling_size_MHz": 69.8, "highest_NQR_line_MHz": 20.9}, "Sb": {"Vzz_1e21_V_per_m2": 14.7, "asymmetry": 0.81, "Vzz_axis": "along c", "isotope": "121Sb", "quadrupole_coupling_size_MHz": 194, "highest_NQR_line_MHz": 52.8}}}, "ground_state": {"method": "r²SCAN", "program": "dft", "energy_above_hull_meV_per_atom": 74, "magnetic_order": "none"}, "notes_on_the_results": {"notes": ["By Löwdin's projections, Sb's p orbital along the axis of Vzz holds 1.23 electrons, and the two across it 1.28 each on average. These counts move charge from anions to cations, so they compare only between sites with like neighbours, and to about 0.03 electron. In our tests an imbalance of under 0.2 electron followed the gradient poorly.", "At Zr1, Zr2 and Ru, a coarser mesh of k-points may change the gradient by up to a quarter, or by 0.04 × 10²¹ V/m² where it is small.", "Where the asymmetry is near 1, Vzz's sign and axis say little."]}, "run_times": {"this_property": ["r²SCAN single point with electric field gradients, 2 runs (16 atoms): 15 s (320 k-points) and 21 s (648 k-points) on 16 vCPUs (Intel Xeon).", "r²SCAN single point (16 atoms, 320 k-points): 9 s on 16 vCPUs (AMD EPYC).", "Together these used 12 vCPU-minutes."]}}